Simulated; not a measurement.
{"formula": "K2BaAcF8", "space_group": "I-4m2", "property": "band gap", "method": {"name": "HSE06, without phonons or spin–orbit coupling", "program": "The DFT code, with its own PAW data", "known_error": "We have no test on such magnets, and in our tests on 44 magnetic insulators of 3d metals HSE06 missed the measured gap by 0.7 eV on average."}, "notes": ["HSE06 with spin–orbit coupling isn't set up here for magnets.", "Spin–orbit coupling, which is left out, may change this gap.", "The remaining notes are on the crystal's structure and ground state.", "r²SCAN can give a metal moments that are too large, or that the real one lacks, and can choose the wrong order."], "caution": "The crystal's structure or ground state is in some doubt; see the notes after the results.", "values": {"band_gap_eV": 0.18, "gap_type": null, "least_direct_gap_eV": null, "band_gap_with_spin_orbit_eV": null, "sizes_of_the_largest_moments_within_atomic_spheres_μB": {"F": 0.12}}, "structure": {"cell": {"a": 6.129, "c": 12.176}, "sites": [["K", "2a", 0, 0, 0], ["K", "2c", 0, 0.5, 0.25], ["Ba", "2b", 0, 0, 0.5], ["Ac", "2d", 0, 0.5, 0.75], ["F", "16j", 0.2291, 0.2612, 0.63]], "relaxed_in": "r²SCAN", "starting_structure": "a calculated one from the Alexandria database"}, "ground_state": {"method": "r²SCAN", "program": "dft", "energy_above_hull_meV_per_atom": 78, "band_gap_eV": 0.0, "band_gap_with_spin_orbit_eV": 0.0, "magnetic_order": "ferromagnetic", "kind_of_order_is_decided_in_this_method": false}, "notes_on_the_results": {"notes": ["By itself the majority spin has a gap of 9.12 eV, and the minority spin one of 0.18.", "The band edges were sought over the whole zone, but the least direct gap wasn't.", "HSE06's state is the lowest that the DFT code found in a search among other orbitals, spin states and valences, in the ground state's cell and magnetic order.", "It lies 1.3 meV per atom below the state that HSE06 reaches without a search, which has no gap.", "So the result hangs on a very small difference in energy.", "Its orbitals appear to be complex ones, which carry currents even without spin–orbit coupling, since the DFT code gave up the symmetry between k and −k for them.", "Exact exchange can favour those in a structure that is held symmetric, whereas a distortion might favour real orbitals, with another gap.", "The search can miss a lower state, and doesn't try orders of the charges or orbitals that need a larger cell.", "The gap is from a k-mesh of 75 points, and changes by under 1% on one of 196.", "The remaining notes are on the crystal's structure and ground state.", "The magnetic order is undecided, since a rougher run with opposed spins, which are slight within the atomic spheres, ended near or below parallel spins and wasn't followed up.", "The ground state's Fermi level lies less than 0.1 eV below a gap of about 7.6 eV, with 1 hole between them for every 12 atoms. The crystal's carriers and moments are those of holes in its anions' p bands. A functional without exact exchange spreads such holes too far, and so can a hybrid on the same symmetric structure. A real crystal would probably trap them, on single anions or in bonds between two, and not be a magnetic metal."]}, "run_times": {"this_property": ["HSE06 single point (12 atoms, 75 k-points, spin-polarised): 55 s on 16 vCPUs (Intel Xeon).", "HSE06 search for a lower state of the electrons (12 atoms, 75 k-points, spin-polarised): 21 min on 16 vCPUs (Intel Xeon).", "HSE06 single point with a search for the band edges (12 atoms, 75 k-points, spin-polarised): 2.5 min on 16 vCPUs (Intel Xeon).", "HSE06 single point with a search for the band edges, on a denser k-mesh (12 atoms, 196 k-points, spin-polarised): 6.1 min on 16 vCPUs (Intel Xeon).", "Together these used 8.1 vCPU-hours."]}}